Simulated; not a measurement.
{"formula": "Ba2Co2P2N", "space_group": "C2/m", "property": "electric field gradients and quadrupole couplings", "method": {"name": "r²SCAN", "program": "dft", "known_error": "In our tests on 74 crystals, none a known magnet or with a U, 83 quadrupole couplings lay typically 10% from the measured ones, but small ones can be far off, and in four salts with nearly degenerate d orbitals Fe's Mössbauer splittings were mostly 1.6 to 3 times too large."}, "notes": ["The gradients are for atoms at rest. Vzz is the tensor's principal value of largest size. A coupling is the size of eQVzz/h, for the isotope's tabulated quadrupole moment Q (Stone, IAEA, INDC(NDS)-0833, 2021).", "The gradients are those of the magnetic state, whose order, uneven filling of the orbitals or slight distortion can give a site a gradient or an asymmetry that the structure's symmetry forbids. Where it makes a site's atoms differ, the largest is given. An NQR line leaves out the hyperfine field of that order, which would split it.", "The remaining notes are on the crystal's structure and ground state.", "r²SCAN can give a metal moments that are too large, or that the real one lacks, and can choose the wrong order.", "r²SCAN puts the magnetic metals Cr, Fe and Co too low in energy beside many of their compounds, so this crystal's energy above the hull may be too high."], "caution": "Some of these results are doubtful; see the notes after them.", "values": {"sites": {"Ba": {"Vzz_1e21_V_per_m2": 1.43, "asymmetry": 0.63, "isotope": "137Ba", "quadrupole_coupling_size_MHz": 8.18, "highest_NQR_line_MHz": 4.35}, "Co": {"Vzz_1e21_V_per_m2": -4.99, "asymmetry": 0.52, "Vzz_axis": "at 72° to its shortest bond (to N)", "isotope": "59Co", "quadrupole_coupling_size_MHz": 50.7, "highest_NQR_line_MHz": 10.6}, "P": {"Vzz_1e21_V_per_m2": 1.89, "asymmetry": 0.88}, "N": {"Vzz_1e21_V_per_m2": 1.19, "asymmetry": 0.94, "isotope": "14N", "quadrupole_coupling_size_MHz": 0.588, "highest_NQR_line_MHz": 0.58}}}, "structure": {"cell": {"a": 11.171, "b": 3.903, "c": 7.383, "beta": 122.45}, "sites": [["Ba", "4i", 0.4429, 0, 0.6838], ["Co", "4i", 0.1769, 0, 0.055], ["P", "4i", 0.2048, 0, 0.7778], ["N", "2a", 0, 0, 0]], "relaxed_in": "r²SCAN", "starting_structure": "a calculated one from the Alexandria database"}, "ground_state": {"method": "r²SCAN", "program": "dft", "energy_above_hull_meV_per_atom": 109, "magnetic_order": "antiferromagnetic"}, "notes_on_the_results": {"notes": ["By Löwdin's projections, Co's d orbitals hold 7.72 electrons, and dxy + dx²−y² − (dxz + dyz)/2 − dz² is −0.30, with z along the axis of Vzz. These counts move charge from anions to cations, so they compare only between sites with like neighbours, and to about 0.03 electron. A positive imbalance makes Vzz more positive, but uneven p orbitals, which aren't counted, often outweigh it.", "At Ba, P and N, a coarser mesh of k-points may change the gradient by up to a quarter, or by 0.04 × 10²¹ V/m² where it is small.", "Where the asymmetry is near 1, Vzz's sign and axis say little."]}, "run_times": {"this_property": ["r²SCAN single point with electric field gradients, 2 runs (14 atoms, spin-polarised): 50 s (400 k-points) and 51 s (750 k-points) on 16 vCPUs (AMD EPYC).", "r²SCAN single point (14 atoms, 400 k-points, spin-polarised): 53 s on 16 vCPUs (AMD EPYC).", "Together these used 41 vCPU-minutes."]}}